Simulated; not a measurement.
{"formula": "RbCdVBr6", "space_group": "C2", "property": "relaxed structure and formation energy", "method": {"name": "r²SCAN+U+rVV10 (U = 1 eV on V)", "program": "dft", "known_error": "On oxides and halides with a U in our tests, it missed measured formation enthalpies by 0.03 eV per atom and volumes by 2% on average. Its competing phases and elements may have used any of our builds. Put on one zero, their energies agreed within 0.13 meV per atom in nine of ten, but about one magnetic run in fifty ended in another state."}, "notes": ["A learned potential took the relaxation's first steps, and DFT finished it. No distortion of lower symmetry was looked for, except any that an order of spins or orbitals brings, so the crystal may be unstable against one.", "The hull is built from a list of measured and predicted phases of these elements, in the same method. Most of those were relaxed by a learned potential and then loosely by DFT, which in a few left the potential's cell as it was.", "The energies of the metals with a U, and of O₂, F₂ and Cl₂, each have a shift that is fitted to measured formation enthalpies.", "A label such as Br1 counts that element's sites, in the structure's order.", "The crystal's structure is within 0.1 Å of space group P312.", "The formation energy is relative to bcc Rb, hcp Cd, V's fitted energy and solid Br₂.", "Our list of phases has no other structure of this formula, so none was compared.", "Its gap is called direct or indirect in the zone of the magnetic cell, which is twice as large as the crystal's primitive cell and folds its bands.", "In our tests on five chlorides and bromides, the gap in r²SCAN with a U was up to 1.5 eV too narrow.", "r²SCAN+U+rVV10 can choose the wrong magnetic order, or give one to a crystal that really has none.", "With a U, an order of the d orbitals can distort a crystal far more than it really does."], "caution": "Some of these results are doubtful; see the notes after them.", "structure": {"cell": {"a": 6.904, "b": 11.981, "c": 7.375, "beta": 90.44}, "sites": [["Rb", "2a", 0, 0, 0], ["Cd", "2b", 0, 0.3331, 0.5], ["V", "2b", 0, 0.6675, 0.5], ["Br", "4c", 0.1232, 0.5106, 0.7084], ["Br", "4c", 0.1677, 0.8081, 0.706], ["Br", "4c", 0.1999, 0.178, 0.7031]], "relaxed_in": "r²SCAN+U+rVV10 (U = 1 eV on V)", "before_relaxation": {"source": "a calculated one from the Alexandria database", "space_group": "P312", "cell": {"a": 7.041, "c": 7.612}, "sites": [["Rb", "1a", 0, 0, 0], ["Cd", "1d", "1/3", "2/3", 0.5], ["V", "1f", "2/3", "1/3", 0.5], ["Br", "6l", 0.3863, 0.0267, 0.3018]]}}, "values": {"formation_energy_eV_per_atom": -1.234, "energy_above_hull_meV_per_atom": 48, "band_gap_eV": 1.5, "gap_is_direct": false, "least_direct_gap_eV": 1.51, "density_g_per_cm3": 3.96, "volume_Å3_per_atom": 33.89, "magnetic_order": "antiferromagnetic", "kind_of_order_is_decided_in_this_method": true, "net_moment_μB_per_formula_unit": 0.0, "dimensions_of_bonding": 3, "is_polar": false, "nearest_neighbours_Å": {"V–Br": 2.54, "Cd–Br": 2.75, "Rb–Br": 3.36}, "neighbours": {"Rb": "6 Br (4 at 3.36 and 2 at 3.37 Å) [RbBr₆ octahedron, angles 82 to 101°]", "Cd": "6 Br (4 at 2.75 and 2 at 2.78 Å) [CdBr₆ octahedron, angles 79 to 98°]", "V": "6 Br (2 at 2.54 and 4 at 2.57 Å) [VBr₆ octahedron, angles 86 to 97°]", "Br1": "1 V at 2.57 Å, 1 Cd at 2.75 Å (V–Br–Cd 98°) and 1 Rb at 3.36 Å", "Br2": "1 V at 2.54 Å, 1 Cd at 2.78 Å (V–Br–Cd 97°) and 1 Rb at 3.37 Å", "Br3": "1 V at 2.57 Å, 1 Cd at 2.75 Å (V–Br–Cd 97°) and 1 Rb at 3.36 Å"}, "shortest_distances_of_other_pairs_Å": {"Cd–V": 3.98}, "lowest_mixture_of_other_formulas": [{"formula": "Rb3V2Br9", "space_group": "P6_3/mmc", "share_of_atoms": 0.518, "formation_energy_eV_per_atom": -1.499, "structure_is_from": "the Materials Project"}, {"formula": "CdBr2", "space_group": "P6_3mc", "share_of_atoms": 0.333, "formation_energy_eV_per_atom": -1.048, "structure_is_from": "the Materials Project"}, {"formula": "VBr3", "space_group": "P-1", "share_of_atoms": 0.148, "formation_energy_eV_per_atom": -1.048, "structure_is_by_analogy": true}], "energy_above_that_mixture_meV_per_atom": 48}, "notes_on_the_results": {"notes": ["The lowest orders that were compared lie within 1 meV per magnetic atom of each other, so in this method the crystal would order only below about 10 K, if at all, unless other pairs of spins couple more strongly.", "The crystal's relaxation began in space group P312 with 9 atoms in the primitive cell, and didn't keep that symmetry.", "Through its 6 Br, Cd shares edges with 3 V. Through its 6 Br, V shares edges with 3 Cd. That count leaves out Rb.", "Occupations of the d shells' natural orbitals, out of 1 for each spin, with U = 1 eV on V: V, majority 0.99 × 2, 0.32, 0.30, 0.14 and minority 0.24, 0.23, 0.08, 0.06 × 2.", "The electrons with a U may settle in several states, and this is the lowest that a search found in this cell. The orbitals with a U have less symmetry than the starting structure, and the atoms were free to follow."]}, "run_times": {"relaxation_and_ground_state": ["The learned potential PET-OMat, first guess at the structure, which DFT may not use (9 atoms): 8 s on 4 vCPUs (Intel Xeon).", "r²SCAN+U+rVV10 single point (9 atoms, 48 k-points, spin-polarised): 38 s on 4 vCPUs (Intel Xeon).", "r²SCAN+U+rVV10 search for the lowest filling of the orbitals, 3 runs (spin-polarised, light settings): from 65 s (18 atoms, 8 k-points) to 4.3 min (9 atoms, 12 k-points) on 4 vCPUs, summing to 6.7 min.", "r²SCAN+U+rVV10 single point, 16 runs: from 10 s (9 atoms, 3×3×3 k-mesh, light settings) to 56 s (9 atoms, 32 k-points, spin-polarised) on 4 vCPUs, summing to 5.5 min.", "r²SCAN+U+rVV10 single point, 4 runs (18 atoms, 12 k-points, spin-polarised, light settings): 7 to 12 s each on 16 vCPUs, summing to 43 s.", "r²SCAN+U+rVV10 relaxation, 5 runs (spin-polarised): from 13 s (9 atoms, 36 k-points, 2 steps) to 68 s (18 atoms, 72 k-points, 2 steps) on 16 vCPUs, summing to 3.1 min.", "r²SCAN+U+rVV10 single point with band energies, 2 runs (18 atoms, 72 k-points, spin-polarised): 44 s (bands at 77 k-points) and 78 s (bands at 45 k-points) on 16 vCPUs (AMD EPYC).", "Together these used 2.4 vCPU-hours."]}}